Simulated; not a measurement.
{"material": "amorphous In₄₇Sn₃₁Ga₂₂ oxide", "family": "amorphous oxide semiconductors", "design": {"base": "In", "second": "Sn", "second_percent": 31, "third": "Ga", "third_percent": 22, "fourth": null, "fourth_percent": 0}, "nominal_atomic_percent": {"Ga": 8.29, "In": 17.7, "O": 62.34, "Sn": 11.68}, "method": "One cell of this glass, which learned potentials quenched from the melt and DFT then relaxed. One cell's values scatter about the glass's. Springs kept the hot anions from pairing. So fast a quench leaves more disorder than a real glass has, and the composition may really crystallise or unmix. VASP then calculated the cells in r²SCAN+rVV10 at one k-point, without spin. A cell counts as relaxed if no force is over 0.15 eV/Å. A learned potential proposes how the ions follow a strain or a field, and directions in which it slides are pinned. That can leave one cell's modulus a fifth too high. The moduli are Voigt's averages, an upper bound. Neighbours are counted within 1.32 times the cation's usual distance to its three nearest anions, and their means are over the cations. The mean bond length averages each kind of bond's median. The formation energy is from the elements' crystals and molecules, whose runs had their own cutoff and k-meshes, with no correction. The electrons' responses are plain r²SCAN's. ε∞ is from our DFT code, by perturbation theory on a 3×3×3 mesh, with the cells as VASP had relaxed them. The ions' part of κ is VASP's, with Born charges from a finite field at one k-point. The spectrum is VASP's, of independent electrons on a 3×3×3 mesh, with the empty bands raised by HSE06's shift. Tauc's line is fitted where α is 30,000 to 200,000 per cm, and no gap is given where it ends well below the cells' lowest transitions. The index is at 633 nm, from our DFT code's ε∞, with that spectrum's dispersion.", "check_against_measurements": {"summary": "Against measurements on dense films and bulk glasses of oxides and oxynitrides, this method's mean error, and its root-mean-square error in a change, were: density 1% low and 5% (45 cases); Young's modulus 18% low and 21% (29 cases); index 1% high and 3% (34 cases); dielectric constant κ 3% low and 37% (76 cases); Tauc gap 13% low and 23% (31 cases, and 1 with no value). Over amorphous materials of all sorts, they were 1% high and 2% for 50 bond lengths, and 1% high and 13% for 53 coordination numbers. No formation energy or thermal conductivity was compared. Those cases had ε∞ from VASP's finite field at one k-point, so the index and κ with our DFT code's ε∞ haven't been compared with measurements.", "properties": {"density": {"bar": "met", "least_change_taken_as_resolved": "12%"}, "Young's modulus": {"bar": "missed, with an error in a change of 21% (23% among films), against a bar of 11% and 64% for predicting no change", "least_change_taken_as_resolved": "26%"}, "refractive index": {"bar": "missed, with an error in a change of 4.1% among films, against a bar of 3.5% and 19% for predicting no change", "least_change_taken_as_resolved": "7%"}, "dielectric constant κ": {"bar": "missed, with an error in a change of 37% (45% among films), against a bar of 15% and 90% for predicting no change", "least_change_taken_as_resolved": "57%"}, "mean bond length": {"bar": "missed, with an error in a change of 2.7% among films, against a bar of 2% and 22% for predicting no change", "least_change_taken_as_resolved": "4%"}, "mean coordination number": {"bar": "missed, with an error in a change of 13% (15% among films), against a bar of 10% and 69% for predicting no change", "least_change_taken_as_resolved": "17%"}}}, "atoms_in_the_cell": {"Ga": 8, "In": 18, "O": 63, "Sn": 12}, "density_g_per_cm3": 6.562, "youngs_modulus_gpa": 124.654, "mean_coordination": 5.526, "mean_bond_length_angstrom": 2.084, "formation_energy_ev_per_atom": -1.817, "static_dielectric_constant": 13.976, "refractive_index": 2.136, "bulk_modulus_gpa": 119.293, "shear_modulus_gpa": 47.009, "electronic_dielectric_constant": 4.32, "hse06_gap_between_levels_at_gamma_ev": 2.442, "failures": [], "structure_from_the_learned_potential": {"cubic_cell_side_angstrom": 10.866, "positions_angstrom": {"Ga": [[7.071, 7.195, 4.495], [5.143, 1.347, 7.404], [1.626, 0.959, 2.779], [6.918, 10.276, 3.418], [2.666, 8.529, 7.852], [4.187, 4.259, 8.897], [4.516, 1.018, 3.64], [5.942, 4.515, 6.478]], "In": [[2.764, 2.657, 5.576], [6.489, 6.471, 10.482], [1.392, 4.224, 2.656], [8.457, 8.523, 1.39], [10.509, 2.793, 5.41], [3.415, 6.111, 4.619], [4.903, 8.445, 1.877], [10.007, 6.094, 4.018], [1.093, 5.193, 7.329], [9.532, 4.971, 0.485], [3.18, 9.48, 4.871], [8.684, 3.513, 8.446], [10.51, 7.736, 9.395], [8.045, 9.751, 6.876], [7.371, 3.942, 3.169], [1.996, 9.771, 10.838], [5.641, 9.845, 9.759], [0.57, 2.184, 10.455]], "O": [[10.069, 5.763, 8.274], [10.242, 4.737, 2.419], [6.416, 8.558, 0.336], [6.688, 0.59, 6.738], [2.209, 0.997, 10.314], [4.286, 5.712, 10.228], [9.681, 9.212, 10.641], [1.503, 10.021, 1.948], [3.545, 4.535, 3.241], [2.526, 10.119, 6.843], [8.944, 2.291, 6.683], [6.045, 0.9, 0.438], [9.39, 8.345, 7.777], [2.345, 7.72, 0.712], [3.405, 7.904, 3.329], [4.4, 8.496, 8.584], [9.987, 0.876, 0.449], [5.62, 6.171, 5.277], [6.458, 3.468, 5.049], [4.782, 5.517, 7.591], [1.171, 2.018, 6.81], [4.047, 9.975, 0.404], [10.233, 3.681, 9.875], [0.679, 2.272, 1.749], [4.566, 0.595, 8.944], [8.38, 2.984, 1.427], [6.552, 8.479, 6.015], [1.29, 2.783, 4.143], [7.709, 4.816, 7.059], [1.774, 6.968, 8.445], [1.289, 6.263, 3.548], [3.524, 1.609, 2.096], [2.707, 0.544, 4.233], [4.459, 1.568, 5.657], [0.268, 6.34, 10.795], [6.923, 7.114, 8.427], [5.414, 6.377, 1.597], [7.941, 5.827, 3.531], [4.971, 10.04, 3.502], [10.505, 0.894, 8.83], [10.088, 8.206, 2.896], [10.238, 10.374, 6.324], [5.897, 3.571, 1.786], [7.9, 1.854, 9.503], [4.626, 3.161, 10.485], [3.49, 7.761, 6.163], [10.709, 0.528, 3.568], [6.416, 1.248, 3.66], [2.274, 4.361, 8.944], [7.358, 4.468, 10.079], [10.561, 4.873, 5.716], [8.246, 10.397, 4.802], [5.249, 3.16, 7.728], [8.87, 2.483, 3.974], [7.522, 10.035, 8.886], [8.414, 6.679, 0.432], [2.372, 4.568, 0.841], [1.145, 8.86, 4.514], [8.844, 7.366, 5.365], [8.244, 10.602, 2.116], [6.954, 8.397, 3.06], [2.649, 4.702, 5.992], [1.236, 9.404, 8.938]], "Sn": [[9.457, 1.441, 2.246], [2.183, 6.018, 10.297], [4.331, 4.714, 1.37], [1.428, 8.056, 2.601], [7.48, 1.751, 5.354], [0.853, 0.135, 7.485], [5.316, 7.381, 7.153], [8.584, 6.596, 7.254], [8.955, 0.101, 9.852], [10.179, 9.668, 4.433], [4.08, 1.23, 0.149], [6.794, 2.733, 0.107]]}}, "structure_relaxed_by_dft": {"cubic_cell_side_angstrom": 10.857, "positions_angstrom": {"Ga": [[7.065, 7.198, 4.486], [5.13, 1.336, 7.392], [1.62, 0.958, 2.774], [6.909, 10.276, 3.391], [2.664, 8.523, 7.845], [4.183, 4.251, 8.893], [4.509, 1.028, 3.634], [5.933, 4.513, 6.467]], "In": [[2.767, 2.676, 5.566], [6.473, 6.46, 10.467], [1.38, 4.21, 2.66], [8.449, 8.51, 1.373], [10.494, 2.784, 5.42], [3.406, 6.104, 4.621], [4.89, 8.434, 1.877], [10.005, 6.088, 4.02], [1.086, 5.176, 7.34], [9.518, 4.962, 0.487], [3.171, 9.472, 4.868], [8.653, 3.515, 8.435], [10.497, 7.723, 9.396], [8.043, 9.754, 6.875], [7.387, 3.936, 3.165], [1.974, 9.762, 10.828], [5.638, 9.831, 9.759], [0.582, 2.207, 10.429]], "O": [[10.055, 5.778, 8.272], [10.219, 4.726, 2.426], [6.406, 8.537, 0.336], [6.674, 0.575, 6.721], [2.199, 0.994, 10.303], [4.283, 5.711, 10.224], [9.697, 9.209, 10.639], [1.505, 10.008, 1.949], [3.539, 4.504, 3.265], [2.543, 10.129, 6.835], [8.914, 2.289, 6.678], [6.037, 0.886, 0.454], [9.387, 8.361, 7.774], [2.348, 7.711, 0.716], [3.399, 7.893, 3.332], [4.401, 8.492, 8.578], [10.003, 0.884, 0.436], [5.609, 6.164, 5.265], [6.466, 3.465, 5.04], [4.776, 5.519, 7.595], [1.185, 2.031, 6.818], [4.031, 9.96, 0.408], [10.213, 3.686, 9.847], [0.674, 2.28, 1.743], [4.557, 0.59, 8.941], [8.378, 2.98, 1.412], [6.561, 8.464, 6.012], [1.282, 2.772, 4.146], [7.702, 4.83, 7.048], [1.776, 6.95, 8.447], [1.292, 6.247, 3.547], [3.514, 1.619, 2.086], [2.697, 0.536, 4.231], [4.465, 1.578, 5.63], [0.273, 6.325, 10.804], [6.918, 7.108, 8.419], [5.397, 6.367, 1.615], [7.941, 5.824, 3.541], [4.965, 10.031, 3.493], [10.489, 0.898, 8.808], [10.084, 8.191, 2.877], [10.242, 10.382, 6.306], [5.899, 3.563, 1.795], [7.883, 1.85, 9.495], [4.619, 3.148, 10.48], [3.481, 7.754, 6.163], [10.695, 0.511, 3.557], [6.415, 1.262, 3.633], [2.261, 4.336, 8.956], [7.326, 4.46, 10.065], [10.554, 4.866, 5.721], [8.234, 10.395, 4.789], [5.246, 3.152, 7.72], [8.874, 2.47, 3.968], [7.515, 10.029, 8.888], [8.413, 6.677, 0.397], [2.375, 4.566, 0.858], [1.141, 8.835, 4.518], [8.872, 7.388, 5.352], [8.243, 10.597, 2.087], [6.953, 8.39, 3.043], [2.65, 4.711, 6.009], [1.231, 9.394, 8.922]], "Sn": [[9.459, 1.437, 2.234], [2.187, 6.011, 10.3], [4.329, 4.695, 1.397], [1.425, 8.041, 2.6], [7.473, 1.739, 5.336], [0.863, 0.143, 7.476], [5.311, 7.375, 7.145], [8.579, 6.613, 7.243], [8.955, 0.105, 9.844], [10.165, 9.646, 4.428], [4.071, 1.219, 0.147], [6.781, 2.721, 0.11]]}}, "run_times": ["r²SCAN response to a field in our DFT code, 4 runs (98 to 101 atoms): 28 to 30 s each on one H100."]}